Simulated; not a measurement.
{"formula": "Ag3FeO4", "space_group": "I-42m", "property": "plasma frequency and Fermi velocity", "method": {"name": "r²SCAN+U (U = 2.5 eV on Fe)", "program": "The DFT code and BoltzTraP2 26.3.1", "known_error": "In our tests on 28 metals, its plasma frequencies missed the measured ones by 13% in the median and were mostly too high, most of all in the magnets Fe and FeSn, at 1.7 and 2.6 times the measured."}, "notes": ["BoltzTraP2 interpolated the bands from 399 irreducible k-points. The sums over the Fermi surface are at 300 K, without spin–orbit coupling. The plasma frequency is Drude's, unscreened. All electrons are taken to have one mean free path λ, which isn't calculated. Correlations that make electrons heavier are left out.", "These figures depend on the U, and this method can leave a real Mott insulator metallic.", "These are the figures of the magnetic order that is given, and can change much with that order.", "The remaining notes are on the crystal's structure and ground state.", "r²SCAN+U can choose the wrong magnetic order, or give one to a crystal that really has none."], "caution": "The crystal's structure or ground state is in some doubt; see the notes after the results.", "values": {"plasma_frequency_eV": 1.92, "rms_fermi_velocity_1e5_m_per_s": 2.01, "resistivity_times_mean_free_path_1e-16_ohm_m2": 30.0, "lowest_plasma_frequency_eV": 1.83, "highest_plasma_frequency_eV": 2.1, "resistivity_times_mean_free_path_along_best_axis_1e-16_ohm_m2": 25.9, "resistivity_times_mean_free_path_along_worst_axis_1e-16_ohm_m2": 32.5, "spin_polarisation_of_current_percent": 100}, "structure": {"cell": {"a": 4.959, "c": 9.555}, "sites": [["Ag", "2a", 0, 0, 0], ["Ag", "4d", 0, 0.5, 0.25], ["Fe", "2b", 0, 0, 0.5], ["O", "8i", 0.2171, 0.2171, 0.3943]], "relaxed_in": "r²SCAN+U (U = 2.5 eV on Fe)", "starting_structure": "a calculated one from the Alexandria database"}, "ground_state": {"method": "r²SCAN+U", "program": "dft", "energy_above_hull_meV_per_atom": 211, "magnetic_order": "ferromagnetic"}, "notes_on_the_results": {"notes": ["The plasma frequency is 1.83 eV in the ab plane and 2.10 along c, with a root mean square of 1.92.", "The resistivity times λ is 32.5 × 10⁻¹⁶ Ω m² in the ab plane and 25.9 along c, with a harmonic mean of 30.0.", "The mean plasma frequency is 1.92 eV for the majority spin and 0.02 eV for the minority spin, which add in squares. In these sums the two spins have 0.51 and 0.00 states per eV and atom. With one relaxation time, the current's spin polarisation is 100%, in favour of the majority spin.", "The remaining notes are on the crystal's structure and ground state.", "The Fe ions lie on a symmetry axis and, by a rough count from the net moment, may have their d level partly filled. Uniform strains that split it led to no clearly lower state, but no run started from a Jahn–Teller distortion that alternates from ion to ion. So r²SCAN+U could have missed a gap that needs such a distortion, or an order of the orbitals or charges.", "The crystal comes out as a metal with its U, which suits insulators: a U favours moments, and an order of charges or orbitals that would open a gap can be missed."]}, "run_times": {"this_property": ["r²SCAN+U single point with band energies, 5 runs (8 atoms, 800 k-points, spin-polarised): from 24 s (bands at 180 k-points) to 83 s (bands at 320 k-points) on 16 vCPUs (Intel Xeon), summing to 3.8 min.", "BoltzTraP2, band interpolation and Boltzmann transport, 3 runs (8 atoms): from 4 s (8 bands, 66 irreducible k-points) to 5 s (9 bands, 399 irreducible k-points) on 4 vCPUs (Intel Xeon), summing to 13 s.", "Together these used 61 vCPU-minutes."]}}